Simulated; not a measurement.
{"formula": "C28H22CuN8O6", "space_group": "P-1", "property": "relaxed structure and formation energy", "method": {"name": "r²SCAN+rVV10", "program": "dft", "known_error": "On molecular and organic crystals with hydrogen in our tests, none with a Hubbard U, it put 14 formation energies 0.1 eV per atom below their measured enthalpies, and made volumes 5% too small, on average. Its competing phases and elements may have used one too. Put on one zero, their energies agreed within 0.13 meV per atom in nine of ten, but about one magnetic run in fifty ended in another state."}, "notes": ["The hull is built from a list of measured and predicted phases of these elements, in the same method. Most of those were relaxed by a learned potential and then loosely by DFT, which in a few left the potential's cell as it was.", "In our tests the cohesive energies of 22 transition metals missed by 0.4 eV per atom on average, and a compound carries its elements' errors in proportion.", "The formation energy leaves out zero-point energy, which matters with so much hydrogen, and in our tests those of compounds rich in N–H bonds lay 0.06 to 0.19 eV per atom below their measured enthalpies.", "An organic compound can lie far above the hull and still keep, since its bonds change only over high barriers.", "The groups are judged by their atoms' distances, and leave out bonds to metals.", "A label such as C1 counts that element's sites, in the structure's order.", "The formation energy is relative to fcc Cu, graphite, O₂ molecules, N₂ molecules and H₂ molecules.", "Our list of phases has no other structure of this formula, so none was compared.", "r²SCAN binds monovalent Cu in oxides too weakly against divalent Cu and the metal, by about 0.1 eV for each Cu atom in our test against measurement. So it makes Cu₂O unstable against CuO and Cu, though the real one is stable.", "Without a U, the gap in r²SCAN+rVV10 of a compound with moments on an open d shell can be several times too narrow.", "r²SCAN+rVV10 can choose the wrong magnetic order, or give one to a crystal that really has none."], "caution": "Some of these results are doubtful; see the notes after them.", "structure": {"cell": {"a": 6.569, "b": 8.713, "c": 10.794, "alpha": 99.99, "beta": 97.33, "gamma": 93.04}, "sites": [["Cu", "1a", 0, 0, 0], ["C", "2i", 0.0975, 0.6912, 0.3893], ["C", "2i", 0.1077, 0.1552, 0.2631], ["C", "2i", 0.1187, 0.2959, 0.4821], ["C", "2i", 0.22, 0.2475, 0.3709], ["C", "2i", 0.2324, 0.2099, 0.8869], ["C", "2i", 0.2727, 0.7146, 0.3234], ["C", "2i", 0.3151, 0.5996, 0.2248], ["C", "2i", 0.3874, 0.152, 0.1538], ["C", "2i", 0.395, 0.237, 0.8068], ["C", "2i", 0.4026, 0.852, 0.3593], ["C", "2i", 0.4252, 0.2937, 0.3669], ["C", "2i", 0.4329, 0.1236, 0.7054], ["C", "2i", 0.481, 0.6233, 0.1619], ["C", "2i", 0.5089, 0.244, 0.2569], ["O", "2i", 0.1374, 0.6179, 0.8941], ["O", "2i", 0.1612, 0.3232, 0.9506], ["O", "2i", 0.1828, 0.0665, 0.8897], ["N", "2i", 0.0548, 0.4234, 0.653], ["N", "2i", 0.0609, 0.7743, 0.4986], ["N", "2i", 0.1884, 0.1096, 0.156], ["N", "2i", 0.1946, 0.4172, 0.5723], ["H", "2i", 0.0518, 0.8819, 0.7377], ["H", "2i", 0.034, 0.6581, 0.9465], ["H", "2i", 0.0759, 0.5045, 0.7364], ["H", "2i", 0.1688, 0.5207, 0.9243], ["H", "2i", 0.2195, 0.491, 0.1969], ["H", "2i", 0.333, 0.0169, 0.6772], ["H", "2i", 0.333, 0.7232, 0.7512], ["H", "2i", 0.3691, 0.9396, 0.4367], ["H", "2i", 0.4495, 0.1113, 0.0669], ["H", "2i", 0.4865, 0.4678, 0.9127], ["H", "2i", 0.5174, 0.3676, 0.4476]], "relaxed_in": "r²SCAN+rVV10", "before_relaxation": {"source": "a measured one from the Crystallography Open Database", "space_group": "P-1", "cell": {"a": 6.826, "b": 9.04, "c": 10.93, "alpha": 101.07, "beta": 95.05, "gamma": 96.28}, "sites": [["Cu", "1a", 0, 0, 0], ["C", "2i", 0.1014, 0.6885, 0.3903], ["C", "2i", 0.1043, 0.1595, 0.2634], ["C", "2i", 0.1139, 0.2991, 0.4818], ["C", "2i", 0.2134, 0.2489, 0.3699], ["C", "2i", 0.2314, 0.2083, 0.8857], ["C", "2i", 0.2763, 0.712, 0.324], ["C", "2i", 0.3215, 0.5985, 0.2291], ["C", "2i", 0.3791, 0.1518, 0.1549], ["C", "2i", 0.3947, 0.2362, 0.8065], ["C", "2i", 0.4021, 0.8511, 0.3559], ["C", "2i", 0.4167, 0.2909, 0.3661], ["C", "2i", 0.4363, 0.1239, 0.7085], ["C", "2i", 0.4844, 0.6231, 0.166], ["C", "2i", 0.4977, 0.2404, 0.257], ["O", "2i", 0.1364, 0.6205, 0.8981], ["O", "2i", 0.1585, 0.3171, 0.9443], ["O", "2i", 0.1829, 0.0677, 0.8913], ["N", "2i", 0.0533, 0.4213, 0.6533], ["N", "2i", 0.068, 0.769, 0.4999], ["N", "2i", 0.1834, 0.1111, 0.156], ["N", "2i", 0.1936, 0.4152, 0.5727], ["H", "2i", 0.0302, 0.8687, 0.7341], ["H", "2i", 0.037, 0.6511, 0.9533], ["H", "2i", 0.0617, 0.4863, 0.7228], ["H", "2i", 0.143, 0.5317, 0.9119], ["H", "2i", 0.2412, 0.5054, 0.2082], ["H", "2i", 0.3544, 0.0315, 0.6866], ["H", "2i", 0.3679, 0.734, 0.7476], ["H", "2i", 0.3761, 0.9267, 0.4208], ["H", "2i", 0.4365, 0.1186, 0.0822], ["H", "2i", 0.4855, 0.4546, 0.8958], ["H", "2i", 0.4948, 0.3515, 0.4355]]}}, "values": {"formation_energy_eV_per_atom": -0.193, "energy_above_hull_meV_per_atom": 209, "cohesive_energy_eV_per_atom": 5.22, "band_gap_eV": 1.76, "gap_is_direct": false, "least_direct_gap_eV": 1.83, "density_g_per_cm3": 1.74, "volume_Å3_per_atom": 9.26, "magnetic_order": "ferromagnetic", "kind_of_order_is_decided_in_this_method": false, "net_moment_μB_per_formula_unit": 1.0, "covalent_groups_of_non_metals_per_formula_unit": {"C14H9N4O2": 2, "H2O": 2}, "dimensions_of_bonding": 1, "is_polar": false, "nearest_neighbours_Å": {"O–H": 0.98, "N–H": 1.03, "C–H": 1.08, "C–O": 1.25, "C–N": 1.33, "C–C": 1.38, "Cu–O": 1.93}, "neighbours": {"Cu": "2 O at 1.93 Å and 2 N at 2.02 Å [CuO₂N₂ square]", "C1 and C3": "2 N at 1.33 to 1.36 Å and 1 C at 1.45 to 1.46 Å", "C2 and C8": "1 H at 1.08 Å, 1 N at 1.34 Å and 1 C at 1.38 to 1.39 Å (N–C–C 122 to 123°)", "C4, C6 and C9": "3 C at 1.39 to 1.49 Å", "C5": "2 O at 1.25 and 1.28 Å (124° apart) and 1 C at 1.49 Å", "C7, C10, C11, C12, C13 and C14": "1 H at 1.08 Å and 2 C at 1.38 to 1.40 Å (C–C–C 119 to 121°)", "O1": "2 H at 0.98 Å (103° apart)", "O2": "1 C at 1.25 Å", "O3": "1 C at 1.28 Å and 1 Cu at 1.93 Å (C–O–Cu 124°)", "N1": "1 H at 1.03 Å, 1 N at 1.34 Å and 1 C at 1.35 Å (N–N–C 110°)", "N2": "2 C at 1.33 and 1.36 Å (103° apart)", "N3": "2 C at 1.34 Å (118° apart) and 1 Cu at 2.02 Å", "N4": "1 C at 1.33 Å and 1 N at 1.34 Å (C–N–N 103°)", "H1, H5, H6, H7, H8, H9, H10 and H11": "1 C at 1.08 Å", "H2 and H4": "1 O at 0.98 Å, facing 1 O at 1.79 to 1.80 Å (O–H···O 164°)", "H3": "1 N at 1.03 Å, facing 1 O at 1.80 Å (N–H···O 169°)"}, "lowest_mixture_of_other_formulas": [{"formula": "NH4CH2O2N", "space_group": "Ibam", "share_of_atoms": 0.508, "formation_energy_eV_per_atom": -0.731, "structure_is_from": "the Materials Project"}, {"formula": "C", "share_of_atoms": 0.377}, {"formula": "NH3", "space_group": "P2_13", "share_of_atoms": 0.061, "formation_energy_eV_per_atom": -0.365, "structure_is_from": "the Materials Project"}, {"formula": "C3H6N6", "space_group": "P2_1/c", "share_of_atoms": 0.038, "formation_energy_eV_per_atom": -0.23}, {"formula": "Cu", "share_of_atoms": 0.015}], "energy_above_that_mixture_meV_per_atom": 209}, "measured": ["Measured at an unlisted temperature: a = 6.826 Å, b = 9.040 Å, c = 10.930 Å, α = 101.07°, β = 95.05° and γ = 96.28° (Zhao and Zhu, Zeitschrift für Kristallographie - New Crystal Structures, 2016; COD 8106818). The relaxed volume is 8.0% smaller. In the measured cell, the relaxed fractional coordinates put every atom but H within 0.08 Å of its measured place, and every H within 0.26 Å. A measured place of H is often rough, above all where it was found with X-rays, which hardly see H and put it too near the atom that it is bonded to."], "notes_on_the_results": {"notes": ["DFT reaches this structure both by itself and after a learned potential has taken the relaxation's first steps. No distortion of lower symmetry was looked for, except any that an order of spins or orbitals brings, so the crystal may be unstable against one.", "The lowest orders that were compared lie within 1 meV per magnetic atom of each other, so in this method the crystal would order only below about 10 K, if at all, unless other pairs of spins couple more strongly.", "Its volume ends 8% smaller than in the measured structure from which it began. The calculation leaves out thermal and zero-point expansion.", "The strongest bonds, judged by their lengths, form chains and separate H₂O groups, and the shortest contact between those is O–H at 1.79 Å. Between atoms other than H it is O–O at 2.75 Å.", "The magnetic order is undecided, since the lowest states are too close to rank with confidence.", "The band gap runs from the top of the valence bands at Γ in the majority spin to the bottom of the conduction bands at the zone-boundary point k = (0, 0.5, −0.5) in the other. The least direct gap within one spin lies at Γ. Here k is in the reciprocal axes of the conventional cell."]}, "run_times": {"relaxation_and_ground_state": ["The learned potential PET-MAD, first guess at the structure, which DFT may not use (65 atoms): 58 s on 4 vCPUs (AMD EPYC).", "r²SCAN+rVV10 single point, 16 runs: from 7 s (65 atoms, 12 k-points, light settings) to 25 s (65 atoms, 12 k-points, spin-polarised, light settings) on 16 vCPUs, summing to 4.7 min.", "r²SCAN+rVV10 relaxation, 8 runs (spin-polarised): from 17 s (65 atoms, 12 k-points, 2 steps) to 1.9 min (130 atoms, 48 k-points, 2 steps) on 16 vCPUs (AMD EPYC), summing to 9.3 min.", "r²SCAN+rVV10 single point with band energies, 2 runs (65 atoms, 96 k-points, spin-polarised): 76 s (bands at 29 k-points) and 98 s (bands at 80 k-points) on 16 vCPUs (AMD EPYC).", "Together these used 4.6 vCPU-hours."]}}